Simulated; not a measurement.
{"material": "amorphous SiO₂/largely crystalline HfO₂ with an oxide layer of 50% Ba and 50% W", "family": "dipole layers between amorphous silica and largely crystalline hafnia", "design": {"dopant": "Ba", "codopant": "W", "share": 50}, "added_cations_1e14_per_cm2": {"Ba": 3.63, "W": 3.63}, "method": "Learned potentials made this structure. NEP89 quenched the two films, and PET-MAD relaxed them, and then, with every mass set to 25 u, melted the middle of the stack at 5000 K, held it at 3200 K for 4.5 ps, cooled it to 1400 K in 9 ps and then to 100 K, and relaxed it. r²SCAN at 500 eV (PAW, Γ point, dipole correction) then relaxed it for up to 12 steps, towards 0.12 eV/Å. Atoms tagged 0 stayed where the potentials put them, and those tagged 2 moved as one body. The undoped stacks' and crystalline oxides' values were calculated beforehand in the DFT code, with the same PAW files. A threshold shift is the vacuum step of a blank, which is the same stack with a layer of HfO₂, less this stack's.", "check_against_measurements": "This method missed its check: for six elements, differences between mean shifts were 0.32 V off, where 0.25 was allowed and predicting no change gives 0.44. That supports a large change's direction, and not its size. The other quantities are unchecked. No measured shift was compared for Ba. No measured shift was compared for W.", "limits": "There is no silicon channel, gate metal or fixed charge, and the layer was put at the interface by hand. The potentials have no explicit long-range electrostatics. PET-MAD's energies favour large dipoles more than r²SCAN's do, so it probably exaggerates differences between layers. The slab's free faces can set its gap. The melt's height is fixed by an assumed volume for each oxide, which the added thickness mostly repeats.", "note": "This is one small glass. Its step scatters from glass to glass by 0.6 to 1.2 V, depending on the layer, so only the mean of many is a prediction. A state's shares are as the DFT code divides it among the atoms, and another division would give other shares.", "zero_of_the_shifts": "The blank only adds HfO₂ to HfO₂, which should shift nothing, yet its vacuum step lies 0.26 ± 0.05 V from that of the stack with no layer, for an unknown cause. So the zero of these shifts is unsure by about that much, and those from the blank were mostly more negative than the measured ones.", "threshold_shift_of_all_cells_V": {"mean": -0.804, "standard_error": 0.086, "cells": 128, "mean_from_the_stack_with_no_layer": -0.54}, "r2SCAN": {"vacuum_step_hafnia_less_silica_eV": 0.011, "slab_gap_eV": 3.494, "highest_filled_state_shares": {"O": 0.96, "Si": 0.0, "Hf": 0.04, "Ba": 0.0, "W": 0.0}, "lowest_empty_state_shares": {"O": 0.66, "Si": 0.3, "Hf": 0.0, "Ba": 0.03, "W": 0.01}, "threshold_shift_V": -0.895, "largest_force_left_eV_per_angstrom": 0.164, "dopants": {"Ba": {"effective_coordination_number": 5.44, "oxygen_bond_angstrom": 2.703, "share_of_its_oxygens_on_Si": 0.29, "share_of_its_oxygens_on_Hf": 0.29}, "W": {"effective_coordination_number": 4.61, "oxygen_bond_angstrom": 1.847, "share_of_its_oxygens_on_Si": 0.0, "share_of_its_oxygens_on_Hf": 0.65}}, "Si_O_Si_bridges": 47, "oxygens_on_one_Si": 2, "O_O_bonds": 0}, "structure_from_the_learned_potentials": {"cell_angstrom": [10.5, 10.5, 30.0], "elements": "O Si O O O O Si O O O Si O O Si O O Si Si Si O O Si O O O Si Si O Si O O O Si O O Si Si O O Si O Si O Si O O O O Si Si O O Si O O Si O O Si O O O O O O O Si O O O Si O O O Hf O O O O O Hf O O Hf O O Hf O O O Hf O O O Hf O O O Hf O Hf O O O O O O O O O O O Hf O O Hf Hf Hf O O Hf O O Hf Hf Hf Hf Hf Hf Hf O O O Hf Hf Hf O O O O O O Hf O Ba Ba O Ba O O O O O W O O O O W O W O O Ba W O O O", "tags": "010010001011001101110100101100110100100110001000000100100001011101101111112212221112112212212112212111222112122222112122222121222111111121111212111111111111111111111111", "positions_angstrom": [[7.891, 5.193, 6.253], [9.354, 1.746, 10.307], [6.822, 0.282, 7.983], [1.609, 0.13, 7.934], [1.74, 2.108, 10.158], [0.536, 1.276, 5.812], [8.693, 3.921, 6.917], [8.406, 7.182, 7.954], [6.141, 9.57, 12.147], [0.491, 7.145, 7.847], [8.786, 4.65, 10.035], [7.826, 1.685, 9.807], [2.058, 3.404, 5.303], [9.74, 7.282, 8.893], [9.602, 6.092, 10.058], [7.112, 8.852, 9.766], [4.563, 2.6, 8.192], [2.431, 7.901, 11.424], [3.378, 5.092, 12.66], [7.248, 4.841, 10.558], [5.439, 8.671, 7.686], [10.012, 9.291, 11.142], [3.94, 5.146, 5.164], [1.858, 6.798, 5.574], [2.523, 4.863, 9.393], [4.308, 0.776, 5.863], [5.932, 5.736, 10.966], [0.955, 8.699, 11.686], [6.03, 9.64, 8.837], [7.02, 7.79, 5.78], [3.052, 1.584, 15.551], [3.546, 9.0, 11.809], [7.302, 1.797, 8.249], [9.897, 8.724, 9.629], [4.41, 7.724, 5.419], [0.564, 7.515, 6.25], [7.138, 8.562, 11.345], [9.622, 7.086, 5.622], [4.414, 2.258, 5.114], [2.705, 3.471, 10.209], [9.878, 0.473, 11.282], [1.221, 1.483, 8.736], [6.127, 2.892, 8.29], [3.434, 6.524, 5.9], [4.957, 5.077, 12.089], [3.928, 3.719, 7.237], [5.436, 10.142, 5.506], [4.317, 1.161, 7.455], [8.194, 6.815, 6.374], [3.628, 3.622, 5.648], [8.135, 2.38, 6.965], [2.66, 6.548, 12.319], [0.884, 2.815, 6.232], [3.536, 6.479, 7.51], [10.131, 1.404, 8.94], [1.424, 10.497, 6.312], [8.848, 4.271, 8.478], [2.868, 0.084, 5.575], [5.616, 8.594, 6.07], [9.505, 3.331, 10.813], [0.703, 9.109, 5.993], [6.596, 7.071, 11.638], [2.615, 3.892, 11.757], [4.947, 10.223, 9.915], [10.112, 3.799, 6.144], [4.07, 2.784, 9.704], [3.411, 6.213, 9.091], [1.507, 2.741, 7.749], [4.939, 6.068, 9.708], [8.668, 8.745, 11.935], [4.681, 10.175, 11.56], [2.637, 7.437, 9.87], [10.443, 8.679, 20.967], [3.162, 0.272, 21.207], [10.126, 0.684, 23.356], [8.379, 10.068, 23.069], [4.981, 2.17, 19.782], [6.627, 9.746, 24.881], [8.378, 7.345, 22.877], [8.374, 2.095, 22.87], [8.963, 7.513, 18.193], [3.164, 6.501, 21.25], [10.102, 5.967, 21.325], [4.876, 8.599, 24.458], [5.724, 8.792, 20.607], [9.657, 3.492, 20.818], [1.375, 8.601, 24.462], [1.375, 4.822, 23.072], [0.332, 7.092, 18.666], [4.876, 10.069, 23.067], [8.375, 3.346, 24.456], [7.126, 3.484, 20.119], [8.377, 4.82, 23.07], [1.434, 1.918, 19.849], [8.5, 9.028, 20.915], [3.127, 2.054, 24.825], [3.131, 7.305, 24.834], [8.113, 7.26, 20.08], [6.626, 5.934, 23.361], [4.405, 10.362, 18.364], [8.443, 1.934, 20.476], [9.889, 0.595, 21.224], [4.874, 4.821, 23.07], [6.623, 7.306, 24.829], [6.625, 2.054, 24.824], [3.159, 3.636, 21.601], [6.135, 5.458, 17.452], [4.872, 7.346, 22.874], [8.568, 9.428, 18.967], [4.874, 2.095, 22.87], [10.122, 2.052, 24.828], [1.375, 10.07, 23.069], [3.126, 0.684, 23.355], [1.373, 7.348, 22.879], [1.488, 4.982, 19.746], [8.393, 5.183, 20.426], [8.377, 8.598, 24.46], [5.579, 3.552, 18.181], [3.125, 9.747, 24.882], [1.372, 2.097, 22.872], [4.874, 3.346, 24.456], [10.128, 9.745, 24.885], [10.123, 7.303, 24.838], [1.247, 6.923, 20.543], [10.125, 5.936, 23.364], [1.288, 3.466, 20.968], [1.374, 3.348, 24.458], [6.628, 0.683, 23.354], [3.125, 5.936, 23.362], [4.923, 0.119, 20.241], [4.743, 4.881, 19.619], [0.698, 10.312, 18.486], [8.683, 5.365, 18.49], [1.528, 8.531, 17.712], [4.975, 6.948, 20.52], [5.004, 3.661, 21.126], [6.625, 4.494, 24.883], [6.464, 5.702, 21.305], [2.203, 8.612, 19.657], [6.907, 0.602, 21.131], [3.949, 4.414, 17.046], [10.125, 4.493, 24.886], [1.242, 10.414, 20.381], [3.124, 4.494, 24.885], [5.401, 3.062, 14.643], [1.253, 3.897, 17.358], [5.03, 1.976, 17.063], [6.939, 8.475, 14.864], [2.713, 9.62, 16.491], [9.635, 4.591, 16.056], [5.213, 10.292, 15.404], [8.088, 10.377, 16.326], [3.332, 4.483, 14.1], [9.506, 0.234, 17.321], [10.133, 8.829, 16.884], [7.279, 3.343, 17.024], [7.178, 4.975, 14.824], [4.697, 7.349, 18.543], [7.953, 4.98, 16.422], [4.238, 0.991, 12.304], [4.343, 6.277, 17.106], [4.887, 7.038, 15.631], [2.547, 6.76, 17.096], [2.018, 1.6, 13.342], [4.054, 0.414, 16.56], [10.46, 1.262, 16.275], [8.066, 6.932, 16.503], [8.923, 1.488, 18.597]]}, "structure_after_r2SCAN": {"cell_angstrom": [10.5, 10.5, 30.0], "elements": "O Si O O O O Si O O O Si O O Si O O Si Si Si O O Si O O O Si Si O Si O O O Si O O Si Si O O Si O Si O Si O O O O Si Si O O Si O O Si O O Si O O O O O O O Si O O O Si O O O Hf O O O O O Hf O O Hf O O Hf O O O Hf O O O Hf O O O Hf O Hf O O O O O O O O O O O Hf O O Hf Hf Hf O O Hf O O Hf Hf Hf Hf Hf Hf Hf O O O Hf Hf Hf O O O O O O Hf O Ba Ba O Ba O O O O O W O O O O W O W O O Ba W O O O", "tags": "010010001011001101110100101100110100100110001000000100100001011101101111112212221112112212212112212111222112122222112122222121222111111121111212111111111111111111111111", "positions_angstrom": [[7.891, 5.193, 6.253], [9.366, 1.743, 10.3], [6.822, 0.282, 7.983], [1.609, 0.13, 7.934], [1.737, 2.119, 10.152], [0.536, 1.276, 5.812], [8.693, 3.921, 6.917], [8.406, 7.182, 7.954], [6.188, 9.579, 12.106], [0.491, 7.145, 7.847], [8.806, 4.643, 10.038], [7.836, 1.7, 9.798], [2.058, 3.404, 5.303], [9.74, 7.282, 8.893], [9.612, 6.092, 10.047], [7.15, 8.877, 9.736], [4.563, 2.6, 8.192], [2.462, 7.901, 11.41], [3.438, 5.129, 12.668], [7.264, 4.807, 10.557], [5.439, 8.671, 7.686], [10.05, 9.29, 11.109], [3.94, 5.146, 5.164], [1.858, 6.798, 5.574], [2.548, 4.844, 9.439], [4.308, 0.776, 5.863], [5.966, 5.746, 10.912], [0.981, 8.679, 11.641], [6.03, 9.64, 8.837], [7.02, 7.79, 5.78], [4.126, 2.213, 15.722], [3.604, 8.956, 11.799], [7.302, 1.797, 8.249], [9.909, 8.731, 9.597], [4.41, 7.724, 5.419], [0.564, 7.515, 6.25], [7.165, 8.569, 11.314], [9.622, 7.086, 5.622], [4.414, 2.258, 5.114], [2.732, 3.445, 10.263], [9.867, 0.455, 11.243], [1.221, 1.483, 8.736], [6.127, 2.892, 8.29], [3.434, 6.524, 5.9], [5.014, 5.116, 12.072], [3.928, 3.719, 7.237], [5.436, 10.142, 5.506], [4.317, 1.161, 7.455], [8.194, 6.815, 6.374], [3.628, 3.622, 5.648], [8.135, 2.38, 6.965], [2.673, 6.54, 12.299], [0.884, 2.815, 6.232], [3.536, 6.479, 7.51], [10.13, 1.408, 8.92], [1.424, 10.497, 6.312], [8.848, 4.271, 8.478], [2.868, 0.084, 5.575], [5.616, 8.594, 6.07], [9.518, 3.327, 10.801], [0.703, 9.109, 5.993], [6.644, 7.07, 11.543], [2.708, 3.883, 11.812], [4.936, 10.191, 9.894], [10.112, 3.799, 6.144], [4.081, 2.767, 9.705], [3.421, 6.192, 9.094], [1.507, 2.741, 7.749], [4.966, 6.035, 9.658], [8.708, 8.732, 11.904], [4.71, 10.158, 11.553], [2.668, 7.43, 9.855], [11.702, 9.112, 20.637], [4.445, 0.7, 20.882], [11.402, 1.13, 23.016], [9.654, 10.514, 22.729], [6.281, 2.607, 19.502], [7.902, 10.192, 24.54], [9.653, 7.79, 22.536], [9.65, 2.54, 22.529], [10.238, 7.896, 17.818], [4.465, 6.956, 20.901], [11.378, 6.41, 20.981], [6.151, 9.044, 24.118], [7.087, 9.245, 20.317], [10.927, 3.938, 20.511], [2.651, 9.046, 24.121], [2.65, 5.267, 22.731], [1.613, 7.545, 18.336], [6.151, 10.514, 22.726], [9.651, 3.791, 24.115], [8.431, 3.933, 19.675], [9.652, 5.265, 22.729], [2.715, 2.341, 19.528], [9.757, 9.42, 20.586], [4.402, 2.499, 24.485], [4.406, 7.75, 24.494], [9.379, 7.659, 19.71], [7.901, 6.379, 23.02], [5.71, 10.799, 18.082], [9.718, 2.379, 20.197], [11.162, 1.037, 20.891], [6.149, 5.266, 22.73], [7.898, 7.751, 24.488], [7.9, 2.499, 24.483], [4.409, 4.103, 21.282], [7.477, 5.866, 17.15], [6.148, 7.791, 22.534], [9.847, 9.808, 18.626], [6.149, 2.54, 22.529], [11.398, 2.498, 24.488], [2.651, 10.515, 22.728], [4.401, 1.13, 23.014], [2.648, 7.793, 22.539], [2.763, 5.428, 19.422], [9.696, 5.619, 20.041], [9.653, 9.043, 24.12], [7.03, 3.949, 17.91], [4.4, 10.192, 24.541], [2.648, 2.542, 22.531], [6.15, 3.791, 24.115], [11.403, 10.19, 24.544], [11.399, 7.748, 24.497], [2.534, 7.361, 20.211], [11.401, 6.381, 23.023], [2.546, 3.9, 20.619], [2.65, 3.793, 24.117], [7.903, 1.128, 23.013], [4.4, 6.381, 23.022], [6.225, 0.567, 19.963], [6.022, 5.334, 19.245], [1.911, 10.721, 18.185], [10.063, 5.789, 18.11], [2.8, 8.989, 17.406], [6.291, 7.408, 20.206], [6.229, 4.136, 20.793], [7.9, 4.939, 24.543], [7.745, 6.118, 20.962], [3.492, 9.068, 19.326], [8.186, 1.062, 20.814], [5.275, 4.82, 16.727], [11.4, 4.938, 24.545], [2.514, 10.858, 20.068], [4.399, 4.939, 24.545], [6.127, 3.754, 14.456], [2.545, 4.563, 16.95], [6.438, 2.411, 16.784], [7.951, 9.0, 14.717], [3.983, 10.086, 16.198], [10.879, 5.053, 15.524], [6.286, 10.955, 14.998], [9.238, 10.737, 16.121], [3.503, 4.613, 14.148], [10.682, 0.597, 17.072], [11.394, 9.248, 16.537], [8.703, 3.772, 16.734], [8.307, 5.302, 14.464], [6.098, 7.823, 18.224], [9.208, 5.392, 15.989], [4.273, 0.988, 12.24], [5.647, 6.658, 16.882], [6.085, 7.317, 15.323], [3.86, 7.166, 16.901], [2.503, 1.872, 13.82], [5.278, 0.951, 16.352], [11.583, 1.641, 15.967], [9.333, 7.342, 16.104], [10.135, 1.858, 18.326]]}, "run_times": ["melt and quench of 2 cells with the learned potential PET-MAD, 64 runs (168 atoms): 2,217 to 6,016 s each on 4 vCPUs (AMD EPYC, Intel Xeon).", "r²SCAN relaxation, 128 runs (168 atoms): 144 to 1,282 s each on 16 vCPUs (AMD EPYC, Intel Xeon).", "HSE06 single point, 4 runs (168 atoms): 447 to 1,241 s each on 16 vCPUs (AMD EPYC, Intel Xeon)."]}